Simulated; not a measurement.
{"material": "amorphous Ge₄₇Te₃₆Se₁₇", "family": "selector and phase-change alloys", "design": {"base": "Ge", "second": "Se", "second_percent": 17, "third": "Te", "third_percent": 36, "fourth": null, "fourth_percent": 0}, "nominal_atomic_percent": {"Ge": 47.0, "Se": 17.0, "Te": 36.0}, "method": "One cell of this glass, which learned potentials quenched from the melt and DFT then relaxed. One cell's values scatter about the glass's. The melts were cooled under a load, which was chosen to bring six trial glasses near their measured densities. So fast a quench leaves more disorder than a real glass has, and the composition may really crystallise or unmix. VASP then calculated the cells in r²SCAN+rVV10 at one k-point, without spin. A cell counts as relaxed if no force is over 0.15 eV/Å. A learned potential proposes how the ions follow a strain or a field, and directions in which it slides are pinned. That can leave one cell's modulus a fifth too high. The moduli are Voigt's averages, an upper bound. Neighbours are counted within 0.4 Å of the sum of their covalent radii but not across four-membered rings, and their means are over the atoms. The mean bond length averages each kind of bond's median. The formation energy is from the elements' crystals and molecules, whose runs had their own cutoff and k-meshes, with no correction. The electrons' responses are plain r²SCAN's. The spectrum is of independent electrons on a finer mesh, with the empty bands raised by HSE06's shift. Tauc's line is fitted where α is 100,000 to 400,000 per cm. The index is at 1550 nm, from that spectrum alone. The index leaves out the defects' absorption, below the Tauc gap or under 0.25 eV in r²SCAN. A nearly gapless cell's index can be a fifth from the others'.", "check_against_measurements": {"summary": "Against measurements on chalcogenide films and glasses, this method's mean error, and its root-mean-square error in a change, were: density 3% low and 4% (32 cases, and 1 with no value); Young's modulus 14% low and 20% (32 cases); index 7% high and 11% (18 cases); dielectric constant κ 4% high and 24% (8 cases, and 2 with no value); Tauc gap 22% low and 29% (27 cases). Over amorphous materials of all sorts, they were 1% high and 2% for 50 bond lengths, and 1% high and 13% for 53 coordination numbers. Between like materials the Tauc gap did no better than predicting no change. There were too few cases to judge dielectric constant κ. No formation energy or thermal conductivity was compared.", "properties": {"density": {"bar": "met", "least_change_taken_as_resolved": "10%"}, "Young's modulus": {"bar": "missed, with an error in a change of 20%, against a bar of 13% and 44% for predicting no change", "least_change_taken_as_resolved": "22%"}, "refractive index": {"bar": "missed, with an error in a change of 11%, against a bar of 3.5% and 22% for predicting no change", "least_change_taken_as_resolved": "13%"}, "mean bond length": {"bar": "missed, with an error in a change of 2.7% among films, against a bar of 2% and 22% for predicting no change", "least_change_taken_as_resolved": "4%"}, "mean coordination number": {"bar": "missed, with an error in a change of 13% (15% among films), against a bar of 10% and 69% for predicting no change", "least_change_taken_as_resolved": "17%"}}, "failed": {"Tauc gap, between like materials": "an error in a change of 29%, against a bar of 9% and 24% for predicting no change"}}, "atoms_in_the_cell": {"Ge": 47, "Se": 17, "Te": 36}, "density_g_per_cm3": 5.288, "youngs_modulus_gpa": 26.265, "mean_coordination": 2.88, "mean_bond_length_angstrom": 2.639, "formation_energy_ev_per_atom": -0.002, "bulk_modulus_gpa": 20.568, "shear_modulus_gpa": 10.202, "failures": [], "structure_from_the_learned_potential": {"cubic_cell_side_angstrom": 14.338, "positions_angstrom": {"Ge": [[11.046, 10.752, 12.543], [2.363, 13.383, 9.615], [12.244, 13.837, 0.931], [12.517, 3.138, 0.811], [8.123, 2.941, 10.959], [4.31, 10.063, 2.095], [7.143, 2.706, 7.245], [2.253, 10.899, 9.061], [9.68, 11.272, 9.265], [5.402, 4.395, 9.328], [6.134, 1.912, 3.807], [6.768, 8.301, 9.355], [6.261, 12.589, 9.566], [12.042, 5.623, 11.741], [1.686, 2.774, 1.778], [11.568, 10.567, 5.86], [0.667, 4.238, 9.346], [12.428, 8.085, 8.599], [1.902, 7.274, 2.77], [10.168, 14.333, 12.802], [5.995, 5.644, 5.864], [3.574, 11.866, 12.716], [4.241, 5.73, 11.157], [12.625, 5.008, 6.447], [10.505, 9.496, 7.801], [1.067, 6.205, 12.69], [2.78, 0.801, 7.893], [11.211, 2.831, 9.194], [12.221, 6.506, 4.513], [1.067, 0.489, 5.939], [0.016, 10.865, 11.113], [4.74, 6.55, 0.484], [0.102, 5.673, 3.818], [1.958, 13.229, 14.085], [4.194, 13.859, 2.583], [9.285, 3.612, 4.57], [7.614, 6.548, 12.332], [6.289, 13.827, 14.089], [9.251, 1.502, 0.375], [12.995, 8.76, 5.099], [8.674, 3.965, 0.659], [5.217, 7.03, 3.916], [4.402, 12.349, 6.528], [11.285, 13.791, 4.529], [8.119, 11.004, 5.951], [12.242, 9.086, 1.037], [10.121, 6.087, 0.879]], "Se": [[5.093, 0.148, 7.368], [4.766, 10.793, 8.353], [0.657, 5.089, 6.149], [3.856, 5.46, 2.663], [4.323, 13.535, 11.085], [2.696, 10.034, 11.451], [11.925, 5.717, 8.669], [8.393, 8.752, 6.902], [13.058, 13.005, 3.057], [8.157, 1.426, 5.258], [8.27, 4.995, 6.513], [10.962, 1.523, 2.068], [6.938, 4.522, 13.432], [14.121, 4.214, 11.778], [5.521, 7.708, 11.922], [9.112, 1.571, 9.036], [8.653, 12.679, 7.578]], "Te": [[0.478, 0.026, 11.129], [0.088, 1.31, 0.152], [13.641, 1.424, 8.943], [13.037, 8.467, 11.075], [5.81, 11.218, 13.994], [2.66, 1.301, 3.848], [7.866, 10.559, 10.957], [4.712, 6.625, 7.887], [2.747, 8.508, 0.431], [8.506, 6.208, 9.95], [7.61, 0.233, 11.859], [4.722, 3.445, 5.736], [3.997, 0.776, 0.098], [7.59, 0.074, 1.918], [0.159, 8.817, 7.22], [12.693, 12.717, 6.668], [13.572, 11.059, 13.74], [2.201, 12.081, 2.109], [2.057, 6.824, 10.204], [11.558, 12.54, 10.479], [9.757, 12.213, 0.127], [5.986, 11.632, 4.606], [13.785, 3.229, 3.211], [9.857, 11.239, 3.992], [1.852, 12.227, 6.03], [3.087, 2.83, 9.637], [12.696, 6.381, 0.226], [7.16, 4.258, 2.818], [14.212, 9.417, 2.912], [9.934, 6.989, 3.367], [10.594, 3.23, 12.179], [6.719, 8.243, 2.261], [3.228, 4.606, 13.308], [11.697, 2.598, 6.372], [9.104, 8.069, 13.804], [3.254, 8.652, 4.644]]}}, "structure_relaxed_by_dft": {"cubic_cell_side_angstrom": 14.319, "positions_angstrom": {"Ge": [[10.981, 10.689, 12.495], [2.497, 13.15, 9.776], [12.36, 13.656, 0.857], [12.732, 3.131, 0.705], [8.31, 2.919, 10.639], [4.335, 10.156, 2.395], [6.928, 2.539, 7.146], [2.516, 10.692, 9.107], [9.742, 11.202, 9.168], [5.43, 4.376, 9.482], [5.956, 1.921, 3.629], [6.805, 8.405, 9.305], [6.341, 12.677, 9.119], [11.959, 5.476, 11.742], [2.13, 2.701, 1.913], [11.285, 10.534, 5.804], [0.73, 4.076, 9.454], [12.348, 7.873, 8.497], [1.831, 7.476, 2.891], [10.329, 0.064, 12.829], [5.916, 5.557, 5.948], [4.083, 11.675, 12.512], [4.298, 5.789, 11.3], [12.625, 5.009, 6.378], [10.425, 9.317, 7.77], [1.069, 6.184, 12.777], [2.755, 0.804, 8.262], [11.324, 2.719, 8.721], [12.213, 6.684, 4.609], [0.733, 1.165, 6.681], [14.08, 10.744, 10.815], [4.734, 6.454, 0.669], [0.109, 5.844, 3.849], [2.51, 13.143, 13.659], [3.8, 13.813, 2.639], [9.117, 3.644, 4.443], [7.656, 6.553, 12.348], [6.562, 13.81, 14.047], [9.439, 1.603, 0.411], [12.982, 8.975, 5.09], [8.667, 3.991, 0.679], [5.123, 7.098, 4.138], [3.855, 12.57, 6.29], [10.893, 13.563, 4.147], [7.601, 10.864, 5.9], [12.21, 9.08, 0.907], [10.194, 6.036, 0.949]], "Se": [[5.008, 0.197, 7.453], [4.884, 10.89, 7.945], [0.687, 5.214, 6.16], [3.655, 5.589, 2.872], [4.63, 13.458, 10.978], [3.109, 9.857, 11.398], [11.861, 5.456, 8.636], [8.272, 8.614, 6.971], [12.944, 12.841, 3.079], [7.948, 1.402, 5.123], [8.177, 4.886, 6.502], [11.218, 1.52, 2.038], [7.167, 4.347, 13.16], [14.116, 4.169, 11.855], [5.567, 7.734, 12.116], [9.209, 1.458, 8.745], [8.733, 12.552, 7.424]], "Te": [[0.887, 13.983, 11.707], [0.443, 1.452, 0.222], [13.739, 1.399, 9.139], [12.855, 8.319, 10.993], [6.058, 11.181, 14.161], [2.426, 1.071, 4.111], [7.99, 10.579, 10.932], [4.667, 6.564, 7.989], [2.753, 8.393, 0.559], [8.574, 6.369, 9.961], [7.833, 0.207, 11.761], [4.573, 3.38, 5.683], [4.222, 0.767, 0.153], [7.764, 0.203, 1.924], [0.097, 8.985, 7.269], [12.073, 12.907, 6.696], [13.62, 10.827, 13.567], [1.938, 12.187, 1.683], [2.067, 6.82, 10.322], [11.738, 12.431, 10.447], [9.882, 12.204, 0.17], [5.563, 12.361, 4.129], [14.075, 3.403, 3.064], [9.555, 10.948, 3.934], [0.577, 12.752, 6.435], [3.144, 2.755, 10.042], [12.754, 6.414, 0.256], [6.892, 4.313, 2.588], [14.196, 9.535, 2.851], [9.897, 6.81, 3.462], [10.823, 2.978, 11.692], [6.612, 8.524, 2.635], [3.25, 4.6, 13.446], [11.583, 2.679, 5.883], [9.023, 8.013, 14.005], [3.157, 8.784, 4.811]]}}, "run_times": ["melt and quench on a learned NEP in LAMMPS, and an anneal on PET-MAD-S 1.6, 6 runs (100 atoms): 724 to 903 s each on 4 vCPUs (Intel Xeon).", "r²SCAN+rVV10 relaxation in VASP, 6 runs (100 atoms): 601 to 1,890 s each on 16 vCPUs (AMD EPYC, Intel Xeon).", "r²SCAN response to a field in VASP, with no result, 3 runs: 50 to 6,532 s each on 16 vCPUs (AMD EPYC, Intel Xeon).", "r²SCAN+rVV10 elastic constants in VASP, 6 runs (100 atoms): 1,067 to 2,318 s each on 16 vCPUs (AMD EPYC, Intel Xeon).", "HSE06 levels in VASP, 4 runs (100 atoms): 189 to 330 s each on 16 vCPUs (AMD EPYC, Intel Xeon).", "r²SCAN optical spectrum in VASP, 4 runs (100 atoms): 343 to 980 s each on 16 vCPUs (AMD EPYC, Intel Xeon).", "r²SCAN response to a field in VASP (100 atoms): 2,110 s on 16 vCPUs (Intel Xeon).", "r²SCAN+rVV10 force constants in VASP (100 atoms): 682 s on 16 vCPUs (Intel Xeon)."]}